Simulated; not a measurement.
{"formula": "InSbS4", "space_group": "Imma", "property": "lattice thermal conductivity", "of": {"temperature_K": 600}, "method": {"name": "the phonons' Boltzmann equation with three-phonon, four-phonon and isotope scattering, and wave-like tunnelling between branches, on forces from r²SCAN", "program": "The DFT code, phono3py 4.13 and FourPhonon 1.3, with our own scripts for the force constants", "known_error": "In our test of r²SCAN near 300 K on 7 crystals with such strongly damped phonons, it was typically a factor of 1.4 from the measured value, and mostly too low."}, "notes": ["The crystal is taken as perfectly ordered, and any mixing of its elements on one kind of site, as in a solid solution, would usually lower the conductivity, and greatly if their masses differ widely.", "The conductivity is a mean over directions, for the perfect lattice as it is at 0 K, whether or not that survives to this temperature.", "The force constants were fitted to the forces in 118 randomly displaced supercells, without the long-range forces of Born charges, for which the crystal's gap in r²SCAN is too narrow.", "The strongest bonds set the cubic forces' share, which says little of a loosely held atom.", "The carriers' medians are weighted by the heat that each mode carries, and that of the free path needn't be the product of the other two. These medians follow whichever modes still carry the heat, so more scattering can raise them.", "Branches are counted from the lowest at each wavevector.", "The phonons' mesh has 810 wavevectors, and a listed mode's share of the heat is that of all its equivalent wavevectors together. The modes nearest Γ also stand for the longer waves that the mesh misses, so their shares, and those of the lowest frequencies, depend on the mesh.", "Tunnelling between branches is in the conductivity, and is left out of the shares of the heat and of the medians.", "An element's sites are numbered in the order in which the structure lists them.", "Wavevectors q are in the reciprocal axes of the conventional cell.", "The values leave out spin–orbit coupling."], "caution": "Some of these results are doubtful; see the notes after them.", "structure": {"cell": {"a": 7.284, "b": 7.559, "c": 10.475}, "sites": [["In", "4a", 0, 0, 0], ["Sb", "4c", 0.25, 0.25, 0.25], ["S", "8h", 0, 0.0116, 0.2543], ["S", "8i", 0.249, 0.25, 0.0126]], "relaxed_in": "r²SCAN", "starting_structure": "a calculated one from the Alexandria database"}, "values": {"conductivity_W_per_m_K": 2.4, "conductivity_by_axis_W_per_m_K": {"a": 2.8, "b": 2.3, "c": 2.1}, "isotopically_pure_conductivity_W_per_m_K": 2.4, "conductivity_in_100_nm_grains_W_per_m_K": 1.7, "conductivity_by_axis_within_one_100_nm_grain_W_per_m_K": {"a": 2.0, "b": 1.5, "c": 1.5}, "frequency_below_which_heat_is_carried_in_100_nm_grains_cm-1": {"50%": 46, "90%": 144}, "percent_of_heat_by_the_lowest_three_branches_in_100_nm_grains": 75, "lattice_thermal_diffusivity_mm2_per_s": 1.4, "isochoric_heat_capacity_MJ_per_m3_K": 1.68, "heat_carriers": {"median_free_path_nm": 33, "median_speed_km_per_s": 2.3, "median_lifetime_ps": 13, "percent_of_heat_capacity_that_carries_half_the_heat": 0.6}, "frequency_below_which_heat_is_carried_cm-1": {"50%": 37, "90%": 78}, "percent_of_heat_by_frequency_cm-1": {"0 to 20": 24, "20 to 40": 30, "40 to 60": 24, "60 to 80": 12, "80 to 100": 2, "100 to 120": 0, "120 to 140": 0, "140 to 160": 1, "160 to 180": 1, "180 to 200": 1, "over 200": 4}, "percent_of_heat_by_branch": {"1": 23, "2": 32, "3": 28, "4": 4, "5": 2, "6": 2, "7 to 36": 8}, "modes_that_carry_the_most_heat": [{"branch": 3, "at": "q = (0, 1/9, 0)", "equivalent_wavevectors": 2, "frequency_cm-1": 19, "speed_km_per_s": 3.9, "lifetime_ps": 110, "percent_of_heat": 4.3}, {"branch": 3, "at": "q = (1/9, 0, 0)", "equivalent_wavevectors": 2, "frequency_cm-1": 24, "speed_km_per_s": 4.5, "lifetime_ps": 58, "percent_of_heat": 3.3}, {"branch": 2, "at": "q = (1/9, 0, 0)", "equivalent_wavevectors": 2, "frequency_cm-1": 14, "speed_km_per_s": 2.8, "lifetime_ps": 110, "percent_of_heat": 2.4}, {"branch": 1, "at": "q = (1/9, 1/9, 0)", "equivalent_wavevectors": 4, "frequency_cm-1": 19, "speed_km_per_s": 2.6, "lifetime_ps": 68, "percent_of_heat": 2.3}, {"branch": 3, "at": "q = (0, 0, 1/5)", "equivalent_wavevectors": 2, "frequency_cm-1": 24, "speed_km_per_s": 3.7, "lifetime_ps": 40, "percent_of_heat": 2.1}, {"branch": 3, "at": "q = (1/9, 0, 1/5)", "equivalent_wavevectors": 4, "frequency_cm-1": 36, "speed_km_per_s": 4.3, "lifetime_ps": 20, "percent_of_heat": 2.1}, {"branch": 2, "at": "q = (0, 1/9, 0)", "equivalent_wavevectors": 2, "frequency_cm-1": 13, "speed_km_per_s": 2.7, "lifetime_ps": 100, "percent_of_heat": 2.0}, {"branch": 3, "at": "q = (1/9, 1/9, 1/5)", "equivalent_wavevectors": 8, "frequency_cm-1": 38, "speed_km_per_s": 3.5, "lifetime_ps": 17, "percent_of_heat": 2.0}], "heat_capacity_weighted_anharmonic_linewidth_percent_of_frequency": 4.8, "cubic_forces_at_classical_thermal_displacements_percent_of_harmonic": 24, "four_phonon_percent_of_heat_carrying_phonons_scattering": 8, "tunnelling_percent_of_conductivity": 11}, "ground_state": {"method": "r²SCAN", "program": "dft", "energy_above_hull_meV_per_atom": 73, "magnetic_order": "none"}, "notes_on_the_results": {"notes": ["The conductivity would be 8% higher without four-phonon scattering, and unchanged in the relaxation-time approximation.", "Our own correction for the longest sound waves, which phono3py's mesh samples poorly, gives 13% of the conductivity.", "The grains' walls are taken to scatter every phonon. The conductivity in grains includes 0.25 W/(m K) of tunnelling, which was calculated again with the walls' scattering added to the modes' widths. The values by axis within one grain include tunnelling.", "Tunnelling isn't calculated again for the mean values without four-phonon scattering and with one isotope of each element, but is held at 0.26 W/(m K).", "By the fitted force constants, the lowest optical mode at Γ is 61 cm⁻¹, with 54% of its kinetic energy on Sb, 25% on In and 20% on S (15% on S2); and the lowest mode of the waves that double the cell, at q = (0, 1/2, 1/2), is 35 cm⁻¹, moving the atoms mostly along a, with 41% of its kinetic energy on Sb, 31% on S (17% on S1 and 14% on S2) and 28% on In. Under 40 cm⁻¹ the fit can be off by tens of cm⁻¹, and can hide a weak instability. A mode can be low because its atoms are heavy, so these shares needn't show which atom is held most loosely.", "At 600 K its phonons are strongly damped. Heat then also shifts their frequencies, which is left out, and can change the value by a third or more.", "A separate calculation of its harmonic spectrum, by frozen waves, found no imaginary mode at its own wavevectors.", "The remaining notes are on the crystal's structure and ground state.", "In r²SCAN, a gap as narrow as this crystal's is often half the real one, or less."]}, "run_times": {"this_property": ["Drawing of randomly displaced supercells: 1 s on 4 vCPUs (Intel Xeon).", "r²SCAN single point, 122 runs: from 10 s (48 atoms, 16 k-points) to 53 s (60 atoms, 24 k-points) on 16 vCPUs, summing to 45 min.", "phono3py and FourPhonon, phonon Boltzmann transport with three-phonon scattering and randomly sampled four-phonon processes, after a fit of force constants to given forces (12 atoms, 810 three-phonon q-points): 4.1 min on 16 vCPUs (AMD EPYC).", "Together these used 13 vCPU-hours."]}}